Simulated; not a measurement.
{"formula": "CaCo2In9", "space_group": "P6/mmm", "property": "orbital make-up of the electronic states", "method": {"name": "r²SCAN, with Löwdin's projections of the states", "program": "our DFT code", "known_error": "In our tests on 61 crystals, our DFT code and VASP agreed within 0.05 eV on a centre and 1 point on a share nine times in ten, but another choice of orbitals often changes a share by 10 to 60% of itself, and typically moves a centre by 0.1 eV, or by 0.3 for an early metal's d and 0.7 for a metal's p."}, "notes": ["Our DFT code projects the states on free atoms' orbitals, made orthogonal by Löwdin's method, and our own script averages over energy, so counts and shares are approximate.", "A shell's centre is the mean energy of the middle 80% of its filled states, over all its element's atoms, and its marks are the means around their 10% and 90% points. Its count includes its share of the bonds, so a formally empty shell has one too.", "Energies are from the Fermi level, and states are counted down to −12 eV, or −17 for In 5s and In 5p. A shell may have gaps between its marks, so its centre is a mean and needn't be a level. Weight in a distant band can pull a mark far out, and the centre too.", "Densities of states are of both spins, and are converged to about 5%, except beside narrow peaks and in dips. Those at the Fermi level are averaged over about 0.1 eV, so beside a steep edge they take in its tail.", "The rest of the states lies in shells that aren't named, such as most elements' outer s, or in no orbital, as between the atoms. Most metals' empty p shells aren't projected on, so their neighbours' counts and shares take in part of that weight.", "The empty d shell of Ca is projected on for the shares, and not for the counts.", "The d shell of Ca is wide enough to take in part of the neighbours' states, so its weight at the Fermi level can be too high.", "These states are calculated without spin–orbit coupling, which would split In 5p.", "The remaining notes are on the crystal's structure and ground state.", "r²SCAN puts the magnetic metals Cr, Fe and Co too low in energy beside many of their compounds, so one that has been made can seem unstable, most of all where that element is among its competing phases."], "caution": "The crystal's structure or ground state is in some doubt; see the notes after the results.", "values": {"filled_shells": {"Co 3d": {"electrons_per_atom": 8.0, "centre_eV": -1.61, "lower_mark_eV": -2.8, "upper_mark_eV": -0.8}, "In 5s": {"electrons_per_atom": 1.1, "centre_eV": -5.7, "lower_mark_eV": -9.3, "upper_mark_eV": -2.2}, "In 5p": {"electrons_per_atom": 2.1, "centre_eV": -3.56, "lower_mark_eV": -8.0, "upper_mark_eV": -0.9}}, "states_at_the_fermi_level_per_eV_per_atom": 0.31, "mean_states_per_eV_per_atom_in_ranges_from_the_fermi_level": {"−1.5 to 0 eV": 0.66, "−0.3 to 0 eV": 0.24, "0 to 0.3 eV": 0.35, "0 to 1.5 eV": 0.5}, "shares_at_the_fermi_level_percent": {"Co 3d": 37, "In 5p": 34, "In 5s": 14, "Ca 3d": 6, "the rest": 9}, "states_at_the_fermi_level_per_eV_per_atom_of_its_element": {"Ca 3d": 0.21, "Co 3d": 0.69, "In 5s": 0.056, "In 5p": 0.14}}, "structure": {"cell": {"a": 8.703, "c": 4.179}, "sites": [["Ca", "1a", 0, 0, 0], ["Co", "2c", "1/3", "2/3", 0], ["In", "3f", 0.5, 0, 0], ["In", "6m", 0.2066, 0.4132, 0.5]], "relaxed_in": "r²SCAN", "starting_structure": "a calculated one from the Alexandria database"}, "ground_state": {"method": "r²SCAN", "program": "our DFT code", "energy_above_hull_meV_per_atom": 51, "magnetic_order": "antiferromagnetic", "kind_of_order_is_decided_in_this_method": false}, "notes_on_the_results": {"notes": ["Within 1.5 eV of the Fermi level the density of states, per eV and atom and averaged over about 0.1 eV, is highest (1.28) at −0.95 eV. It stays above half of that from −2.38 to −0.78 eV, which reaches beyond those 1.5 eV. Within 1.5 eV of the Fermi level it is lowest (0.23) at −0.20 eV.", "The remaining notes are on the crystal's structure and ground state.", "The magnetic order is undecided, since the lowest states are too close to rank with confidence. Only some starts reach its moments, and DFT often gives such a metal moments that the real one lacks, so this one's may not be real."]}, "run_times": {"this_property": ["Our DFT code, r²SCAN single point with density of states, 4 runs (24 atoms, 648-point k-mesh for the density of states, spin-polarised): from 82 s (7×7×7 k-mesh) to 2.5 min (5×5×5 k-mesh) on 16 vCPUs, summing to 7.5 min.", "Of these, the runs added for the analysis of the shells (methods run: r²SCAN) used 62 vCPU-minutes.", "Of these, the runs added for the analysis of the Fermi level (methods run: r²SCAN) used 59 vCPU-minutes.", "A calculation may also rest on runs that weren't added for it."]}}